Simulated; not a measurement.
{"formula": "TlB3O5", "space_group": "C2/c", "property": "relaxed structure and formation energy", "method": {"name": "r²SCAN", "program": "our DFT code", "known_error": "On oxides and halides in our tests, it missed measured formation enthalpies by 0.07 eV per atom and volumes by 1% on average. Its competing phases and elements may have used any of our builds. Put on one zero, their energies agreed within 0.13 meV per atom in nine of ten, but about one magnetic run in fifty ended in another state."}, "notes": ["A learned potential took the relaxation's first steps, and DFT finished it. No distortion of lower symmetry was looked for, except any that an order of spins or orbitals brings, so the crystal may be unstable against one.", "The values with spin–orbit coupling rest on a further run, with no atom moved. All the others leave it out. In our tests on six compounds, our DFT code and VASP differed by 0.01 eV per atom on average in the coupling's effect on the formation energy.", "The hull is built from a list of measured and predicted phases of these elements, in the same method. Most of those were relaxed by a learned potential and then loosely by DFT, which in a few left the potential's cell as it was.", "Without spin–orbit coupling, which lowers free atoms of Tl, Pb, Bi and Po, the cohesive energy is too high.", "A label such as B1 counts that element's sites, in the structure's order.", "The formation energy is relative to hcp Tl, α-rhombohedral B and O₂ molecules.", "The gap in r²SCAN is typically 20 to 30% too narrow, by our tests.", "With spin–orbit coupling a gap in r²SCAN is usually too narrow, so it needn't be nearer the real one than the gap without."], "structure": {"cell": {"a": 9.991, "b": 8.849, "c": 9.112, "beta": 103.28}, "sites": [["Tl", "8f", 0.0826, 0.1497, 0.4406], ["B", "8f", 0.0732, 0.462, 0.9333], ["B", "8f", 0.1793, 0.2524, 0.8198], ["B", "8f", 0.1997, 0.4893, 0.2343], ["O", "8f", 0.0788, 0.488, 0.0985], ["O", "8f", 0.0897, 0.3046, 0.9025], ["O", "8f", 0.1558, 0.4395, 0.3677], ["O", "8f", 0.1921, 0.1003, 0.8039], ["O", "8f", 0.2496, 0.3534, 0.7521]], "relaxed_in": "r²SCAN", "before_relaxation": {"source": "a calculated one from the Materials Project", "space_group": "C2/c", "cell": {"a": 9.963, "b": 8.853, "c": 9.122, "beta": 103.5}, "sites": [["Tl", "8f", 0.0818, 0.1501, 0.4403], ["B", "8f", 0.0735, 0.4617, 0.9336], ["B", "8f", 0.1788, 0.2513, 0.8196], ["B", "8f", 0.2005, 0.4901, 0.2347], ["O", "8f", 0.0791, 0.4881, 0.0987], ["O", "8f", 0.0896, 0.3041, 0.9027], ["O", "8f", 0.1566, 0.4402, 0.3681], ["O", "8f", 0.1908, 0.0992, 0.8031], ["O", "8f", 0.2498, 0.3522, 0.7524]]}}, "values": {"formation_energy_eV_per_atom": -2.337, "energy_above_hull_meV_per_atom": 0, "cohesive_energy_eV_per_atom": 6.21, "band_gap_eV": 4.05, "gap_is_direct": true, "least_direct_gap_eV": 4.05, "density_g_per_cm3": 5.37, "volume_Å3_per_atom": 10.89, "magnetic_order": "none", "formation_energy_with_spin_orbit_eV_per_atom": -2.316, "band_gap_with_spin_orbit_eV": 3.79, "least_direct_gap_with_spin_orbit_eV": 3.79, "dimensions_of_bonding": 3, "is_polar": false, "nearest_neighbours_Å": {"B–O": 1.36, "Tl–O": 2.69}, "neighbours": {"Tl": "5 O at 2.69 to 2.90 Å and 2 Tl at 3.43 and 3.49 Å [1 more O at 3.27 Å]", "B1 and B3": "4 O at 1.42 to 1.54 Å", "B2": "3 O (1 at 1.36, 1 at 1.37 and 1 at 1.38 Å)", "O1": "3 B (1 at 1.51, 1 at 1.52 and 1 at 1.54 Å)", "O2, O4 and O5": "2 B at 1.36 to 1.48 Å (118 to 131° apart) and 1 Tl at 2.69 to 2.88 Å", "O3": "2 B at 1.42 and 1.45 Å (119° apart) and 2 Tl at 2.79 and 2.90 Å"}, "lowest_mixture_of_other_formulas": [{"formula": "TlB5O8", "space_group": "Pbca", "share_of_atoms": 0.518, "formation_energy_eV_per_atom": -2.423}, {"formula": "Tl2B4O7", "space_group": "P-1", "share_of_atoms": 0.481, "formation_energy_eV_per_atom": -2.235, "structure_is_from": "the Materials Project"}], "energy_above_that_mixture_meV_per_atom": -4}, "measured": ["Measured on TlB3O5 (P212121): volume 12.18 Å³/atom (diffraction)."], "notes_on_the_results": {"notes": ["Through its 5 O, Tl shares edges with 1 Tl and 1 B, and corners with 8 B. Through its 4 O, B1 shares an edge with 1 B, and corners with 3 Tl and 4 B (B–O–B 119 to 136°). Through its 3 O, B2 shares corners with 3 Tl and 3 B (B–O–B 118 to 131°). Through its 4 O, B3 shares an edge with 1 Tl, and corners with 2 Tl and 5 B (B–O–B 118 to 136°).", "Another structure of this formula, a measured one (COD 1004124) in space group P2_12_12_1, lies 2 meV per atom below the crystal, which counts as a tie, and its volume is about 13% larger.", "The relaxed crystal is itself among the listed phases, one from the Materials Project, and the Materials Project or the COD lists a sample in its space group.", "No moments survive from a start with parallel spins.", "The band gap is direct, at a point near k = (0.61, 0, −0.14). Here k is in the reciprocal axes of the conventional cell."]}, "run_times": {"relaxation_and_ground_state": ["The learned potential PET-MAD, first guess at the structure, which DFT may not use (36 atoms): 16 s on 4 vCPUs (AMD EPYC).", "Our DFT code, r²SCAN single point (36 atoms, 30 k-points, spin-polarised): 10 s on 16 vCPUs (AMD EPYC).", "Our DFT code, r²SCAN single point (36 atoms, 18 k-points): 14 s on 4 vCPUs (AMD EPYC).", "Our DFT code, r²SCAN relaxation, 2 runs (36 atoms): 12 s (30 k-points, 7 steps) and 16 s (128 k-points, 2 steps) on 16 vCPUs (AMD EPYC).", "Our DFT code, r²SCAN single point with band energies, 3 runs (36 atoms, 30 k-points): from 8 s (bands at 15 k-points) to 20 s (bands at 80 k-points) on 16 vCPUs (AMD EPYC), summing to 37 s.", "Our DFT code, r²SCAN+SOC single point with band energies, 2 runs (36 atoms, 18 k-points): 21 s (bands at 14 k-points) and 21 s (with a search for the band edges over many further k-points) on 16 vCPUs (AMD EPYC).", "Together these used 33 vCPU-minutes."]}}